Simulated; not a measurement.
{"material": "amorphous Ga₁₄Ge₁₁S₇₅", "nominal_atomic_percent": {"Ga": 14.0, "Ge": 11.0, "S": 75.0}, "how_its_cells_were_made": "A learned potential (a NEP) cooled 6 melts of about 100 atoms (starting temperature 1200 K) at 0.7 K/ps, under 0.3 GPa, and another, PET-MAD, annealed them. VASP, in r²SCAN+rVV10 without spin, then relaxed each glass's atoms and volume at 0 K. The melts were cooled under a load, which was chosen to bring six trial glasses near their measured densities. So fast a quench leaves more disorder than a real glass has, and the composition may really crystallise or unmix.", "cell": "Number 1 of 6. One cell's values scatter about the glass's.", "atoms_in_the_cell": {"Ga": 14, "Ge": 11, "S": 75}, "structure": {"method": "A learned potential's quench, last relaxed in r²SCAN+rVV10 by our DFT code.", "cubic_cell_side_angstrom": 13.644, "positions_angstrom": {"Ga": [[9.99, 1.7, 6.05], [1.13, 10.94, 8.98], [5.49, 6.65, 7.81], [12.75, 3.94, 10.59], [2.15, 13.4, 6.84], [4.66, 1.98, 11.76], [7.05, 7.71, 4.72], [12.86, 1.6, 7.72], [10.24, 3.89, 8.22], [2.31, 9.87, 3.03], [7.46, 4.35, 5.98], [10.56, 4.29, 1.15], [9.09, 10.16, 10.55], [0.06, 8.3, 5.85]], "Ge": [[5.14, 3.76, 8.55], [5.59, 10.44, 3.8], [2.62, 2.17, 4.38], [7.38, 5.38, 2.3], [9.58, 1.3, 2.84], [1.02, 5.36, 4.86], [10.43, 12.3, 0.85], [6.01, 9.82, 9.02], [13.2, 11.21, 5.24], [12.35, 11.17, 11.46], [4.72, 7.56, 2.31]], "S": [[6.56, 8.68, 12.15], [4.26, 11.96, 1.33], [4.17, 4.99, 7.02], [0.97, 12.8, 4.95], [12.13, 1.29, 5.65], [8.75, 12.39, 10.09], [10.91, 12.66, 12.35], [11.82, 7.05, 5.96], [1.16, 1.71, 2.67], [12.52, 3.95, 8.33], [10.38, 3.3, 3.18], [5.36, 12.56, 2.96], [3.8, 0.77, 5.55], [2.28, 11.83, 1.77], [6.93, 1.41, 11.82], [8.37, 4.36, 0.55], [1.41, 5.11, 2.65], [12.07, 3.06, 13.53], [5.6, 5.54, 9.99], [11.7, 6.15, 10.97], [2.96, 11.64, 7.97], [8.59, 0.58, 4.69], [0.07, 9.5, 3.81], [1.99, 5.24, 9.75], [4.97, 6.87, 4.37], [8.8, 4.76, 11.16], [0.01, 10.2, 13.06], [1.87, 7.04, 5.99], [6.26, 13.13, 11.73], [1.79, 10.03, 12.02], [8.01, 8.93, 8.98], [4.26, 13.31, 11.97], [10.05, 6.0, 12.24], [4.19, 3.3, 3.0], [1.6, 3.46, 5.87], [9.76, 4.04, 6.02], [2.63, 8.01, 1.75], [11.41, 0.21, 2.09], [11.33, 0.6, 9.11], [1.26, 1.16, 8.35], [12.71, 7.43, 12.38], [6.0, 11.99, 8.28], [3.65, 10.08, 4.79], [6.01, 9.33, 1.9], [10.26, 10.31, 3.54], [1.2, 4.14, 11.38], [8.18, 12.61, 1.09], [11.06, 11.77, 4.74], [5.58, 5.95, 1.04], [5.29, 9.99, 11.21], [7.52, 6.53, 6.7], [11.28, 9.6, 10.33], [4.55, 8.66, 7.86], [3.94, 2.27, 9.65], [8.97, 5.45, 9.26], [6.85, 2.82, 7.56], [7.19, 9.93, 5.22], [8.09, 1.02, 1.15], [0.11, 3.46, 2.72], [3.67, 3.12, 13.44], [8.58, 6.98, 3.2], [11.55, 6.32, 1.61], [13.63, 12.46, 10.2], [3.46, 6.35, 10.4], [13.18, 6.32, 0.36], [6.96, 3.75, 3.83], [9.65, 1.62, 8.45], [12.39, 5.4, 4.9], [13.2, 10.08, 7.23], [11.09, 10.32, 1.63], [8.28, 9.65, 12.66], [4.27, 2.02, 1.46], [11.32, 2.6, 11.69], [1.44, 9.06, 10.25], [8.02, 12.29, 8.18]]}}, "density": {"method": "The volume that VASP's r²SCAN+rVV10 gave after the learned potential's quench.", "known_error": "It was about 4% under the measured density in 32 chalcogenide glasses and films.", "g_per_cm3": 2.73}, "thermal_conductivity": {"method": "Calculated by the harmonic theory of Allen and Feldman, in r²SCAN+rVV10 without spin, by our plane-wave PAW DFT code. That relaxed the cell's atoms again at its volume, to 0.003 eV/Å, and found its force constants by perturbation theory, at 420 eV and Γ. They were interpolated to 4×4×4 wavevectors. The long-ranged forces of the Born charges are left out in this cell, where the filled and empty levels at that k-point, which may be a defect's, lie within 0.5 eV, and the levels there are smeared by 0.05 eV. A mode's diffusivity sums its couplings to the others by the heat flux, and we gave that sum's delta function a Gaussian's standard deviation of 0.61 meV, which is four spacings of the lower half of the modes. The modes have Bose–Einstein statistics, and the structure is frozen at every temperature. Anharmonicity, the long free paths of sound waves, any electrons' heat and a film's interfaces are left out.", "known_error": "It usually reads low, and it failed its check on changes. For about 35 chalcogenide glasses and films at room temperature, it gave a median of about 0.75 of the measured value, and 0.6 to 1.15 for eight in ten. Most bulk selenides read about 0.7, as did Ge₂Sb₂Te₅, the best-measured film, while one laboratory's films and two Te-rich glasses mostly read high. It followed the changes among bulk Ge–Ga–Se glasses, but among like tellurides it did worse than assuming none. Other temperatures are unchecked, and many such glasses soften or crystallise below 600 K.", "at_300_k_w_per_m_k": 0.199, "along_x_y_and_z_at_300_k_w_per_m_k": [0.192, 0.194, 0.211], "by_temperature_w_per_m_k": {"100 K": 0.168, "150 K": 0.184, "200 K": 0.192, "250 K": 0.196, "300 K": 0.199, "400 K": 0.202, "500 K": 0.203, "600 K": 0.204}}, "run_times": ["r²SCAN+rVV10 relaxation, perturbation theory and Allen–Feldman sums in our DFT code (100 atoms): 814 s on 16 vCPUs (AMD EPYC)."]}